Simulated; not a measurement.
{"formula": "Ba5Te4S", "space_group": "Immm", "property": "band gap under pressure", "method": {"name": "r²SCAN+rVV10, from cells of slightly less and more volume with the shape and atoms relaxed, at 0 K", "program": "dft", "known_error": "In our tests of r²SCAN on nine mostly stiff crystals without moments, the gap's dE/d ln V was on average 1.0 eV from the measured one and its dE/dP 7 meV per GPa, though a soft crystal's error per GPa can be many times that."}, "notes": ["The slopes leave out spin–orbit coupling, which can change them.", "The remaining notes are on the crystal's structure and ground state.", "The gap in r²SCAN+rVV10 is typically 20 to 30% too narrow, by our tests.", "With spin–orbit coupling a gap in r²SCAN+rVV10 is usually too narrow, so it needn't be nearer the real one than the gap without."], "structure": {"cell": {"a": 4.85, "b": 6.921, "c": 24.427}, "sites": [["Ba", "2a", 0, 0, 0], ["Ba", "4i", 0, 0, 0.2022], ["Ba", "4i", 0, 0, 0.4101], ["Te", "4j", 0.5, 0, 0.0996], ["Te", "4j", 0.5, 0, 0.3049], ["S", "2d", 0.5, 0, 0.5]], "relaxed_in": "r²SCAN+rVV10", "starting_structure": "a calculated one from the Alexandria database"}, "values": {"gap_slope_with_pressure_meV_per_GPa": -58.6, "gap_slope_with_log_volume_eV": 2.0, "least_direct_gap_slope_with_log_volume_eV": 2.08, "hydrostatic_bulk_modulus_GPa": 34.2}, "ground_state": {"method": "r²SCAN+rVV10", "program": "dft", "energy_above_hull_meV_per_atom": 30, "band_gap_eV": 1.88, "band_gap_with_spin_orbit_eV": 1.65, "magnetic_order": "none"}, "notes_on_the_results": {"notes": ["With 2% less and more volume (steps of 0.02 in ln V), and the shape and atoms relaxed, the pressure changes by +0.71 and −0.65 GPa, which is a bulk modulus of 34.2 GPa. Each 1% of volume changes a by 0.33%, b by 0.35% and c by 0.33%.", "The r²SCAN+rVV10 gap changes by −41 meV when squeezed and by +39 meV when stretched, so dE/d ln V is 2.00 eV and dE/dP is −58.6 meV per GPa.", "The least direct gap changes by −43 meV when squeezed and by +40 meV when stretched, so its dE/d ln V is 2.08 eV and its dE/dP is −61.0 meV per GPa."]}, "run_times": {"this_property": ["r²SCAN+rVV10 relaxation in a fixed cell, 6 runs (10 atoms, 96 k-points): from 6 s (1 step) to 16 s (3 steps) on 16 vCPUs (AMD EPYC), summing to 69 s.", "r²SCAN+rVV10 single point with band energies, 3 runs (10 atoms, 25 k-points, bands at 28 k-points): 14 to 16 s each on 4 vCPUs (AMD EPYC), summing to 45 s.", "Together these used 21 vCPU-minutes."]}}